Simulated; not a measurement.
{"formula": "Ti5NbNi4", "space_group": "P4/mmm", "property": "relaxed structure and formation energy", "method": {"name": "r²SCAN", "program": "dft", "known_error": "On alloys and other crystals with few anions or none in our tests, it missed measured formation enthalpies by 0.05 eV per atom and volumes by 1.5% on average. Its competing phases and elements may have used any of our builds. Put on one zero, their energies agreed within 0.13 meV per atom in nine of ten, but about one magnetic run in fifty ended in another state."}, "notes": ["A learned potential took the relaxation's first steps, and DFT finished it. No distortion of lower symmetry was looked for, except any that an order of spins or orbitals brings, so the crystal may be unstable against one.", "The hull is built from a list of measured and predicted phases of these elements, in the same method. Most of those were relaxed by a learned potential and then loosely by DFT, which in a few left the potential's cell as it was.", "In our tests the cohesive energies of 22 transition metals missed by 0.4 eV per atom on average, and a compound carries its elements' errors in proportion.", "The states at the Fermi level are averaged over about 0.1 eV.", "A label such as Ti1 counts that element's sites, in the structure's order.", "The formation energy is relative to ω-Ti (lower in r²SCAN than its usual form), bcc Nb and ferromagnetic fcc Ni.", "Our list of phases has no other structure of this formula, so none was compared.", "r²SCAN can give a metal moments that are too large, or that the real one lacks, and can choose the wrong order."], "caution": "Some of these results are doubtful; see the notes after them.", "values": {"formation_energy_eV_per_atom": -0.261, "energy_above_hull_meV_per_atom": 63, "cohesive_energy_eV_per_atom": 5.11, "band_gap_eV": 0.0, "states_at_fermi_level_per_eV_per_atom": 0.88, "unenhanced_sommerfeld_coefficient_mJ_per_K2_per_mol_of_atoms": 2.07, "density_g_per_cm3": 6.6, "volume_Å3_per_atom": 14.27, "magnetic_order": "antiferromagnetic", "kind_of_order_is_decided_in_this_method": false, "net_moment_μB_per_formula_unit": 0.0, "dimensions_of_bonding": 3, "is_polar": false, "nearest_neighbours_Å": {"Ti–Ni": 2.51, "Ti–Nb": 2.91}, "neighbours": {"Ti1": "8 Ni at 2.51 Å and 6 Ti (4 at 2.93 and 2 at 3.14 Å)", "Ti2": "8 Ni (4 at 2.69 and 4 at 2.70 Å) and 6 Ti (4 at 2.93 and 2 at 3.14 Å)", "Ti3": "4 Ni at 2.51 Å, 4 Nb at 2.91 Å and 5 Ti (4 at 2.93 and 1 at 3.14 Å)", "Nb": "8 Ti at 2.91 Å and 4 Nb at 2.93 Å [cuboctahedron]", "Ni1": "8 Ti (4 at 2.51 and 4 at 2.70 Å) and 5 Ni (1 at 2.83 and 4 at 2.93 Å)", "Ni2": "8 Ti (4 at 2.51 and 4 at 2.69 Å) and 4 Ni at 2.93 Å [distorted cuboctahedron]"}, "shortest_distances_of_other_pairs_Å": {"Nb–Ni": 3.47}, "lowest_mixture_of_other_formulas": [{"formula": "TiNi", "space_group": "Cmcm", "share_of_atoms": 0.6, "formation_energy_eV_per_atom": -0.4, "structure_is_from": "the Materials Project"}, {"formula": "Ti2Ni", "space_group": "Fd-3m", "share_of_atoms": 0.3, "formation_energy_eV_per_atom": -0.28, "structure_is_from": "the Materials Project"}, {"formula": "Nb", "share_of_atoms": 0.1}], "energy_above_that_mixture_meV_per_atom": 63}, "structure": {"cell": {"a": 2.928, "c": 16.651}, "sites": [["Ti", "1a", 0, 0, 0], ["Ti", "2g", 0, 0, 0.1886], ["Ti", "2g", 0, 0, 0.3773], ["Nb", "1d", 0.5, 0.5, 0.5], ["Ni", "2h", 0.5, 0.5, 0.085], ["Ni", "2h", 0.5, 0.5, 0.2917]], "relaxed_in": "r²SCAN", "before_relaxation": {"source": "a calculated one from the Alexandria database", "space_group": "P4/mmm", "cell": {"a": 3.028, "c": 15.77}, "sites": [["Ti", "1a", 0, 0, 0], ["Ti", "2g", 0, 0, 0.1877], ["Ti", "2g", 0, 0, 0.3791], ["Nb", "1d", 0.5, 0.5, 0.5], ["Ni", "2h", 0.5, 0.5, 0.0972], ["Ni", "2h", 0.5, 0.5, 0.2843]]}}, "notes_on_the_results": {"notes": ["The magnetic order is undecided, since the lowest states are too close to rank with confidence."]}, "run_times": {"relaxation_and_ground_state": ["The learned potential PET-OMat, first guess at the structure, which DFT may not use (10 atoms): 9 s on 4 vCPUs (AMD EPYC).", "r²SCAN single point, 25 runs (10 atoms): from 10 s (288 k-points, light settings) to 58 s (576 k-points, spin-polarised) on 4 vCPUs (AMD EPYC), summing to 9.4 min.", "r²SCAN single point (20 atoms, 144 k-points, spin-polarised, light settings): 31 s on 16 vCPUs (Intel Xeon).", "r²SCAN relaxation, 3 runs (10 atoms): from 17 s (288 k-points, 10 steps) to 29 s (324 k-points, spin-polarised, 7 steps) on 16 vCPUs, summing to 66 s.", "r²SCAN single point, 5 runs (20 atoms, 144 k-points, spin-polarised, light settings): 32 to 77 s each on 16 vCPUs, summing to 3.9 min.", "r²SCAN single point with band energies (10 atoms, 576 k-points, bands at 169 k-points, spin-polarised): 27 s on 16 vCPUs (AMD EPYC).", "Together these used 2.2 vCPU-hours."]}}